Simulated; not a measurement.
{"formula": "TlPuBr5", "space_group": "C2/c", "property": "band gap", "method": {"name": "HSE06, without phonons or spin–orbit coupling", "program": "dft", "known_error": "We have no test on such magnets, and in our tests on four magnetic dioxides of actinides HSE06 missed the measured gap by 0.3 eV on average."}, "notes": ["The least direct gap is taken within one spin.", "Spin–orbit coupling, which is left out, splits a partly filled f shell, and may change this gap markedly.", "Coordinates of k are in the reciprocal axes of the conventional cell.", "The remaining notes are on the crystal's structure and ground state.", "A partly filled 5f shell has several states in r²SCAN, and a calculation can end in one that is up to 0.1 eV per atom above the lowest, with another gap and another ranking of the magnetic orders.", "r²SCAN puts the filled 5f levels of plutonium too high and the empty ones too low, so the real gap may be much wider than r²SCAN's, as it was by 1.5 to 2 eV in our tests of three dioxides.", "r²SCAN+rVV10 can choose the wrong magnetic order, or give one to a crystal that really has none."], "caution": "The crystal's structure or ground state is in some doubt; see the notes after the results.", "structure": {"cell": {"a": 12.192, "b": 7.502, "c": 11.461, "beta": 114.38}, "sites": [["Tl", "4e", 0, 0.4962, 0.25], ["Pu", "4a", 0, 0, 0], ["Br", "4e", 0, 0.039, 0.25], ["Br", "8f", 0.1179, 0.3168, 1.0332], ["Br", "8f", 0.2059, 0.1819, 0.6241]], "relaxed_in": "r²SCAN+rVV10", "starting_structure": "a calculated one from the Alexandria database"}, "values": {"band_gap_eV": 1.65, "gap_type": "indirect", "valence_top_at": "Γ", "conduction_bottom_at": "zone-boundary point k = (0.5, 0.5, 0)", "least_direct_gap_eV": 1.71, "least_direct_gap_at": "Γ", "band_gap_with_spin_orbit_eV": null}, "ground_state": {"method": "r²SCAN+rVV10", "program": "dft", "energy_above_hull_meV_per_atom": 63, "band_gap_eV": 0.65, "band_gap_with_spin_orbit_eV": 0.65, "magnetic_order": "ferromagnetic"}, "notes_on_the_results": {"notes": ["Both edges belong to the majority spin.", "HSE06 with spin–orbit coupling isn't set up here for magnets. The change that the coupling makes in r²SCAN+rVV10 would leave a gap of 1.65 eV, but what it does to this partly filled shell there needn't hold in HSE06.", "The remaining notes are on the crystal's structure and ground state.", "The crystal's relaxation moved far from the starting structure.", "The ground state's moments on plutonium are the spins alone, without the orbital moments that spin–orbit coupling brings. The real moments on plutonium, and their order, may be quite different, or they may vanish."]}, "run_times": {"this_property": ["HSE06 single point with band energies, 2 runs (14 atoms, 18 k-points, bands at 5 k-points, spin-polarised): 10 to 20 min each on 16 vCPUs (Intel Xeon).", "PBEsol+U single point, 2 runs (14 atoms, 9 k-points, spin-polarised): 17 to 55 s each on 4 vCPUs (Intel Xeon).", "PBEsol+U search for the lowest filling of the orbitals (14 atoms, 9 k-points, spin-polarised, light settings): 2.2 min on 4 vCPUs (Intel Xeon).", "Together these used 8.4 vCPU-hours."]}}